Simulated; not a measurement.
{"formula": "K2SiN2", "space_group": "Ibam", "property": "electric field gradients and quadrupole couplings", "method": {"name": "r²SCAN", "program": "dft", "known_error": "In our tests on 74 crystals, 83 quadrupole couplings of various elements lay typically 10% from the measured ones, and within 25% four times in five, though small ones can be far off."}, "notes": ["The gradients are for atoms at rest. Vzz is the tensor's principal value of largest size. A coupling is the size of eQVzz/h, for the isotope's tabulated quadrupole moment Q (Stone, IAEA, INDC(NDS)-0833, 2021).", "The remaining notes are on the crystal's structure and ground state.", "The gap in r²SCAN is typically 20 to 30% too narrow, by our tests."], "structure": {"cell": {"a": 6.285, "b": 10.744, "c": 4.877}, "sites": [["K", "8j", 0.1441, 0.3441, 0], ["Si", "4a", 0, 0, 0.25], ["N", "8j", 0.1483, 0.0834, 0]], "relaxed_in": "r²SCAN", "starting_structure": "a calculated one, made by putting other elements into a structure from the Materials Project or the Crystallography Open Database and relaxing it with the learned potential PET-OMat"}, "values": {"sites": {"K": {"Vzz_1e21_V_per_m2": -3.78, "asymmetry": 0.11, "isotope": "39K", "quadrupole_coupling_size_MHz": 5.5, "highest_NQR_line_MHz": 2.76}, "Si": {"Vzz_1e21_V_per_m2": -2.03, "asymmetry": 0.43}, "N": {"Vzz_1e21_V_per_m2": 1.89, "asymmetry": 0.44, "Vzz_axis": "along c", "isotope": "14N", "quadrupole_coupling_size_MHz": 0.933, "highest_NQR_line_MHz": 0.803}}}, "ground_state": {"method": "r²SCAN", "program": "dft", "energy_above_hull_meV_per_atom": 6, "magnetic_order": "none"}, "notes_on_the_results": {"notes": ["By Löwdin's projections, N's p orbital along the axis of Vzz holds 1.44 electrons, and the two across it 1.62 each on average. These counts move charge from anions to cations, so they compare only between sites with like neighbours, and to about 0.03 electron. In our tests an imbalance of under 0.2 electron followed the gradient poorly."]}, "run_times": {"this_property": ["r²SCAN single point with electric field gradients (10 atoms, 240 k-points): 11 s on 4 vCPUs (Intel Xeon).", "r²SCAN single point (10 atoms, 240 k-points): 16 s on 4 vCPUs (Intel Xeon).", "Together these used 1.8 vCPU-minutes."]}}